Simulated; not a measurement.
{"formula": "C9H12LiNO3", "space_group": "P-1", "property": "electric field gradients and quadrupole couplings", "method": {"name": "r²SCAN+rVV10", "program": "dft", "known_error": "In our tests on 74 crystals, 83 quadrupole couplings of various elements lay typically 10% from the measured ones, and within 25% four times in five, though small ones can be far off."}, "notes": ["The gradients are for atoms at rest. Vzz is the tensor's principal value of largest size. A coupling is the size of eQVzz/h, for the isotope's tabulated quadrupole moment Q (Stone, IAEA, INDC(NDS)-0833, 2021). A site's number counts its element's sites in the structure's order.", "Our tests had no ²H, and no ¹⁴N in a molecule. Where water or a CH₃, NH₃ or NH₄ group turns, a measured coupling is an average, and can be far smaller.", "The remaining notes are on the crystal's structure and ground state.", "The gap in r²SCAN+rVV10 is typically 20 to 30% too narrow, by our tests."], "caution": "Some of these results are doubtful; see the notes after them.", "structure": {"cell": {"a": 5.518, "b": 7.151, "c": 12.088, "alpha": 79.14, "beta": 85.66, "gamma": 71.9}, "sites": [["Li", "2i", 0.165, 0.0308, 0.073], ["C", "2i", 0.017, 0.7472, 0.4283], ["C", "2i", 0.0268, 0.7861, 0.313], ["C", "2i", 0.0078, 0.695, 0.7513], ["C", "2i", 0.2257, 0.5936, 0.9161], ["C", "2i", 0.2437, 0.2219, 0.538], ["C", "2i", 0.2915, 0.1122, 0.8402], ["C", "2i", 0.2872, 0.6655, 0.7142], ["C", "2i", 0.3842, 0.1665, 0.6338], ["C", "2i", 0.4315, 0.6089, 0.8263], ["O", "2i", -0.0075, 0.7256, 0.866], ["O", "2i", 0.118, 0.0938, 0.9114], ["O", "2i", 0.4828, 0.9065, 0.1413], ["N", "2i", 0.219, 0.1618, 0.7253], ["H", "2i", 0.1263, 0.1747, 0.2969], ["H", "2i", 0.0482, 0.4381, 0.2517], ["H", "2i", 0.211, 0.4415, 0.9373], ["H", "2i", 0.1788, 0.6993, 0.4829], ["H", "2i", 0.1849, 0.7797, 0.2544], ["H", "2i", 0.248, 0.6435, 0.9935], ["H", "2i", 0.3195, 0.2385, 0.4531], ["H", "2i", 0.3525, 0.5478, 0.6632], ["H", "2i", 0.3106, 0.8029, 0.6643], ["H", "2i", 0.414, 0.8742, 0.3541], ["H", "2i", 0.4853, 0.2761, 0.1628], ["H", "2i", 0.4152, 0.5317, 0.1687]], "relaxed_in": "r²SCAN+rVV10", "starting_structure": "a measured one from the Crystallography Open Database"}, "values": {"sites": {"Li": {"Vzz_1e21_V_per_m2": 0.09, "asymmetry": 0.09, "isotope": "7Li", "quadrupole_coupling_size_MHz": 0.087, "highest_NQR_line_MHz": 0.044}, "C1": {"Vzz_1e21_V_per_m2": 1.84, "asymmetry": 0.22}, "C2": {"Vzz_1e21_V_per_m2": -2.46, "asymmetry": 0.56}, "C3": {"Vzz_1e21_V_per_m2": 4.22, "asymmetry": 0.15}, "C4": {"Vzz_1e21_V_per_m2": 4.21, "asymmetry": 0.12}, "C5": {"Vzz_1e21_V_per_m2": 1.82, "asymmetry": 0.24}, "C6": {"Vzz_1e21_V_per_m2": 2.65, "asymmetry": 0.66}, "C7": {"Vzz_1e21_V_per_m2": 0.98, "asymmetry": 0.85}, "C8": {"Vzz_1e21_V_per_m2": -2.48, "asymmetry": 0.55}, "C9": {"Vzz_1e21_V_per_m2": 0.95, "asymmetry": 0.73}, "O1": {"Vzz_1e21_V_per_m2": -18.7, "asymmetry": 0.83, "isotope": "17O", "quadrupole_coupling_size_MHz": 11.6, "highest_NQR_line_MHz": 3.15}, "O2": {"Vzz_1e21_V_per_m2": -12.2, "asymmetry": 0.89, "isotope": "17O", "quadrupole_coupling_size_MHz": 7.53, "highest_NQR_line_MHz": 2.03}, "O3": {"Vzz_1e21_V_per_m2": -13.3, "asymmetry": 0.67, "isotope": "17O", "quadrupole_coupling_size_MHz": 8.22, "highest_NQR_line_MHz": 2.3}, "N": {"Vzz_1e21_V_per_m2": -5.15, "asymmetry": 0.13, "Vzz_axis": "at 89° to its shortest bond (to C)", "isotope": "14N", "quadrupole_coupling_size_MHz": 2.55, "highest_NQR_line_MHz": 1.99}, "H1": {"Vzz_1e21_V_per_m2": 2.77, "asymmetry": 0.07, "isotope": "2H", "quadrupole_coupling_size_MHz": 0.191, "highest_NQR_line_MHz": 0.147}, "H2": {"Vzz_1e21_V_per_m2": 2.64, "asymmetry": 0.06, "isotope": "2H", "quadrupole_coupling_size_MHz": 0.182, "highest_NQR_line_MHz": 0.139}, "H3": {"Vzz_1e21_V_per_m2": 2.62, "asymmetry": 0.06, "isotope": "2H", "quadrupole_coupling_size_MHz": 0.181, "highest_NQR_line_MHz": 0.139}, "H4": {"Vzz_1e21_V_per_m2": 3.01, "asymmetry": 0.07, "isotope": "2H", "quadrupole_coupling_size_MHz": 0.208, "highest_NQR_line_MHz": 0.16}, "H5": {"Vzz_1e21_V_per_m2": 2.91, "asymmetry": 0.1, "isotope": "2H", "quadrupole_coupling_size_MHz": 0.201, "highest_NQR_line_MHz": 0.156}, "H6": {"Vzz_1e21_V_per_m2": 2.75, "asymmetry": 0.07, "isotope": "2H", "quadrupole_coupling_size_MHz": 0.19, "highest_NQR_line_MHz": 0.146}, "H7": {"Vzz_1e21_V_per_m2": 3.03, "asymmetry": 0.07, "isotope": "2H", "quadrupole_coupling_size_MHz": 0.209, "highest_NQR_line_MHz": 0.16}, "H8": {"Vzz_1e21_V_per_m2": 2.75, "asymmetry": 0.01, "isotope": "2H", "quadrupole_coupling_size_MHz": 0.19, "highest_NQR_line_MHz": 0.143}, "H9": {"Vzz_1e21_V_per_m2": 2.75, "asymmetry": 0.01, "isotope": "2H", "quadrupole_coupling_size_MHz": 0.19, "highest_NQR_line_MHz": 0.143}, "H10": {"Vzz_1e21_V_per_m2": 3.02, "asymmetry": 0.08, "isotope": "2H", "quadrupole_coupling_size_MHz": 0.209, "highest_NQR_line_MHz": 0.161}, "H11": {"Vzz_1e21_V_per_m2": 2.77, "asymmetry": 0.02, "isotope": "2H", "quadrupole_coupling_size_MHz": 0.191, "highest_NQR_line_MHz": 0.144}, "H12": {"Vzz_1e21_V_per_m2": 2.83, "asymmetry": 0.02, "isotope": "2H", "quadrupole_coupling_size_MHz": 0.195, "highest_NQR_line_MHz": 0.147}}}, "ground_state": {"method": "r²SCAN+rVV10", "program": "dft", "energy_above_hull_meV_per_atom": 161, "magnetic_order": "none"}, "notes_on_the_results": {"notes": ["By Löwdin's projections, N's p orbital along the axis of Vzz holds 1.49 electrons, and the two across it 1.20 each on average. These counts move charge from anions to cations, so they compare only between sites with like neighbours, and to about 0.03 electron. In our tests such counts followed large changes of a gradient, but not always those of about 10%.", "Where the asymmetry is near 1, Vzz's sign and axis say little.", "The remaining notes are on the crystal's structure and ground state.", "Its volume ends 8% smaller and its cell's b ends 6% shorter than in the measured structure from which it began. The calculation leaves out thermal and zero-point expansion."]}, "run_times": {"this_property": ["r²SCAN+rVV10 single point with electric field gradients (52 atoms, 105 k-points): 20 s on 16 vCPUs (AMD EPYC).", "r²SCAN+rVV10 single point (52 atoms, 105 k-points): 31 s on 16 vCPUs (AMD EPYC).", "Together these used 14 vCPU-minutes."]}}